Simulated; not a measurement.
{"reaction": "Ir(C5Me5)(CO)2 → Ir(CO)2 + C5Me5", "what": "Loss of C5Me5 from dicarbonyl(pentamethylcyclopentadienyl)iridium as a radical, in the gas", "ligands": {"C5Me5": "pentamethylcyclopentadienyl", "CO": "carbonyl"}, "about": "Each species is calculated as one uncharged molecule in vacuum, in its lowest form found, whatever its form in a real solid, liquid or vapour. Molecules are chosen to fill series, and some have never been made.", "series": ["Loss of X from Ir(CO)2X as a radical, in the gas"], "method": {"program": "The DFT code, in Gaussian basis sets, with all electrons and scalar relativity (X2C).", "structures": "Shapes, conformers and spins were searched with the learned potential OrbMol-v2. The lowest few of each spin were then relaxed in PBE0-D3(BJ), which also gave the harmonic vibrations. That used x2c-TZVPPall on C and H, and the energies' basis on other atoms.", "energies": "Single points on those structures, each with a search for lower electronic states, in x2c-TZVPPall (quadruple zeta from K on) with added diffuse functions, and with no counterpoise correction. Open shells are unrestricted, and so is a singlet where that lowers it. Each species has the spin that is lowest in ωB97M-V, which is the main method. ωB97M(2) is a double hybrid. Its second-order term can fail badly for a partly filled d shell, above all in the first row.", "CCSD(T)": "On restricted Hartree–Fock orbitals, in x2c-TZVPPall, plus MP2's change on going to x2c-QZVPPall with added diffuse functions. Hf to Hg instead have cc-pwCVTZ-PP and cc-pwCVQZ-PP, with core potentials. The valence is correlated, with any shells just under it, and the rest is frozen. It isn't extrapolated to a complete basis.", "thermal_terms": "An ideal gas at 1 bar, of rigid rotors with PBE0-D3(BJ)'s unscaled harmonic vibrations. The entropy of modes under about 100 cm⁻¹ is damped by Grimme's formula. Only one conformer counts, so entropies and free energies of floppy molecules are rough. All the methods share these terms, and the spin–orbit shift.", "charges_and_bond_orders": "Intrinsic charges and spin populations come from the DFT code's own form of intrinsic atomic orbitals, and bond orders are Wiberg–Mayer indices in similar orbitals.", "spin_orbit_coupling": "Its shift is that of self-consistent two-component PBE0, in a triple-zeta basis with spin–orbit core potentials on heavy atoms. A light degenerate radical has its first-order lowering instead, and a free F, Cl or Br atom has its hydride's shift plus that lowering (an atom's from the DFT code's built-in PBE atom)."}, "check_against_measurements": "This reaction counts as unchecked, as the check had too few cases like it. On 30 measured transition metals' bond enthalpies (nearly all to F, Cl or methyl, and none of them to Zr or Hf), ωB97M-V is off by a mean of 18 kJ/mol (4.8%), and passes the marks that were set beforehand.", "check_of_the_search": "Of 139 random reactions that were searched again, with 2.5 times the effort and other random starts, 0 of 263 species and 2 of 32 saddles came out over 4 kJ/mol lower. The largest fall in a barrier was 41 kJ/mol (13%). The reaction enthalpies moved by a mean of 0.1 kJ/mol (0.04%). That leaves out 1 whose repeat hadn't ended.", "doubts": ["Some of these results are doubtful; see the notes after them."], "products_less_reactants": {"enthalpy_at_298_K_kJ_per_mol": {"ωB97M-V": 380.2, "PBE0-D3(BJ)": 385.7, "r²SCAN-D4": 377.4, "ωB97M(2)": 433.4, "CCSD(T)": 403.3}, "agreement": "The 5 values agree on its sign. They span 56 kJ/mol, or 15% of ωB97M-V's.", "its_parts_kJ_per_mol": {"ωB97M-V electronic energy": 422.8, "spin–orbit shift": -29.1, "PBE0-D3(BJ) zero-point energy": -18.1, "heating to 298 K": 4.6}, "PBE0-D3(BJ)_entropy_at_298_K_J_per_mol_K": 189, "ωB97M-V_Gibbs_energy_at_1_bar_kJ_per_mol": {"298 K": 324, "500 K": 287, "700 K": 250}, "D3(BJ)_dispersion's_part_of_PBE0's_value_kJ_per_mol": 27.1}, "the_broken_bond_in_PBE0-D3(BJ)": {"ligand": "C5Me5", "binds": "by 5 of its 5 possible donor atoms", "distances_Å": {"Ir–C": [2.234, 2.238, 2.271, 2.277, 2.278]}, "sum_of_those_bonds'_orders": 1.03, "ligand's_intrinsic_charge_e": -0.29, "ligand's_Bader_charge_e": -0.09, "electronic_energy_to_part_the_unrelaxed_fragments_kJ_per_mol": 510, "their_relaxation_afterwards_kJ_per_mol": {"the rest": -60, "the ligand": -22}}, "ceilings_on_the_rate": {"method": "A rough ceiling, as no path was searched: the equilibrium constant, times the rate at which the two products would rejoin if every collision of hard spheres 5 Å across did so, and at most kT/h. A barrier to rejoining, a change of spin or the need to line up makes the real rate lower, perhaps by powers of ten. It's the forward rate alone, in the high-pressure limit, so a small molecule at a reactor's pressure can be far slower, and a surface far faster. The rates aren't checked against measurements, and an error of 10 kJ/mol changes one 8-fold at 300 °C. The methods share their entropies, whose error can be tenfold too, and isn't in the spread.", "200 °C": {"log10_of_the_rate_per_s": {"ωB97M-V": -22.6, "PBE0-D3(BJ)": -23.2, "r²SCAN-D4": -22.3, "ωB97M(2)": -28.4, "CCSD(T)": -25.1}, "spread_across_methods_in_powers_of_ten": 6.2, "in_ωB97M-V": {"set_by": "the products' parting", "ΔH_kJ_per_mol": 380, "log10_of_the_prefactor_of_exp(−ΔH/RT)_per_s": 19.4}}, "300 °C": {"log10_of_the_rate_per_s": {"ωB97M-V": -15.3, "PBE0-D3(BJ)": -15.8, "r²SCAN-D4": -15.1, "ωB97M(2)": -20.2, "CCSD(T)": -17.4}, "spread_across_methods_in_powers_of_ten": 5.1, "in_ωB97M-V": {"set_by": "the products' parting", "ΔH_kJ_per_mol": 380, "log10_of_the_prefactor_of_exp(−ΔH/RT)_per_s": 19.3}}, "400 °C": {"log10_of_the_rate_per_s": {"ωB97M-V": -10.2, "PBE0-D3(BJ)": -10.7, "r²SCAN-D4": -10.0, "ωB97M(2)": -14.4, "CCSD(T)": -12.0}, "spread_across_methods_in_powers_of_ten": 4.3, "in_ωB97M-V": {"set_by": "the products' parting", "ΔH_kJ_per_mol": 379, "log10_of_the_prefactor_of_exp(−ΔH/RT)_per_s": 19.2}}}, "species": [{"species": "Ir(C5Me5)(CO)2", "name": "dicarbonyl(pentamethylcyclopentadienyl)iridium", "formula": "C12H15IrO2", "spin": "singlet", "spins_tried": ["singlet", "triplet"], "starts_relaxed": {"by the learned potential": 30, "by DFT, until clearly higher": 2}, "in_PBE0-D3(BJ)": {"bonds_to_the_centre": [{"ligand": "C5Me5", "count": 1, "binds": "by 5 of its 5 possible donor atoms", "distances_Å": {"Ir–C": [2.234, 2.238, 2.271, 2.277, 2.278]}, "sum_of_those_bonds'_orders": 1.03, "ligand's_intrinsic_charge_e": -0.29}, {"ligand": "CO", "count": 2, "distances_Å": {"Ir–C": 1.843}, "bond_order": 1.12, "relaxed_force_constant_N_per_m": 441, "ligand's_intrinsic_charge_e": -0.17}], "angles_degrees": {"C–Ir–C": [89], "C–Ir–C5Me5": [136]}, "centre's_charge_e": {"intrinsic": 0.62, "Bader": 0.53}, "dipole_moment_D": 5.09, "highest_filled_level_eV": -5.42, "orbital_gap_eV": 4.89, "zero_point_energy_kJ_per_mol": 631.0, "entropy_at_298_K_J_per_mol_K": 560, "strongest_harmonic_infrared_bands_[cm⁻¹,km/mol]": [[2054, 930], [2116, 1030], [3040, 105], [3049, 62], [3149, 51]], "atoms_Å": "Ir 0.000 0.000 0.000; C 1.130 -2.640 -1.794; C 0.558 -2.147 -0.511; C 1.287 -1.767 0.642; C 2.768 -1.785 0.796; C 0.335 -1.439 1.676; C 0.679 -1.080 3.081; C -0.984 -1.676 1.175; C -2.250 -1.614 1.955; C -0.848 -2.062 -0.193; C -1.962 -2.469 -1.096; H 0.486 -2.399 -2.639; H 2.108 -2.201 -1.988; H 1.250 -3.728 -1.770; H 3.105 -2.760 1.163; H 3.269 -1.594 -0.152; H 3.105 -1.032 1.507; H 0.800 -1.982 3.687; H 1.610 -0.518 3.134; H -0.102 -0.473 3.538; H -3.095 -1.347 1.321; H -2.470 -2.582 2.415; H -2.190 -0.874 2.752; H -2.882 -1.939 -0.856; H -2.158 -3.541 -1.001; H -1.725 -2.269 -2.141; C -0.670 0.905 -1.459; O -1.099 1.451 -2.375; C 0.589 1.611 0.673; O 0.960 2.607 1.112"}}, {"species": "Ir(CO)2", "name": "dicarbonyliridium", "formula": "C2IrO2", "spin": "doublet", "⟨S²⟩_in_ωB97M-V": 0.754, "starts_relaxed": {"by the learned potential": 16, "by DFT, until clearly higher": 6}, "in_PBE0-D3(BJ)": {"bonds_to_the_centre": [{"ligand": "CO", "count": 2, "distances_Å": {"Ir–C": 1.907}, "bond_order": 0.9, "relaxed_force_constant_N_per_m": 294, "ligand's_intrinsic_charge_e": -0.01}], "angles_degrees": {"C–Ir–C": [180]}, "centre's_charge_e": {"intrinsic": 0.02, "Bader": 0.24}, "centre's_intrinsic_spin_population": 1.06, "dipole_moment_D": 0.0, "highest_filled_level_eV": -6.59, "orbital_gap_eV": 3.29, "zero_point_energy_kJ_per_mol": 42.4, "entropy_at_298_K_J_per_mol_K": 309, "strongest_harmonic_infrared_bands_[cm⁻¹,km/mol]": [[419, 161], [2113, 2260]], "atoms_Å": "Ir 0.000 0.000 0.000; C -1.595 0.411 0.961; O -2.544 0.655 1.533; C 1.595 -0.411 -0.962; O 2.544 -0.655 -1.534"}}, {"species": "C5Me5", "name": "pentamethylcyclopentadienyl radical", "formula": "C10H15", "smiles": "C[C]1C(C)=C(C)C(C)=C1C", "spin": "doublet", "⟨S²⟩_in_ωB97M-V": 0.767}], "notes_on_the_results": {"doubts": ["The reaction energy by ωB97M(2) lies 48 kJ/mol outside the range of ωB97M-V, PBE0-D3(BJ) and r²SCAN-D4. Either side may be wrong, as where one determinant describes a species badly.", "Ir(CO)2 has a degenerate ground state, whose spin–orbit lowering (about 42 kJ/mol to first order) is treated only roughly, and may be missed in part or wholly. Every method shares that error."]}, "run_times": ["search over shapes, conformers and spins, with the learned potential OrbMol-v2, 3 runs (5 to 30 atoms): 24 to 398 s each on 4 vCPUs (AMD EPYC).", "PBE0-D3(BJ) relaxations and vibrations, in the DFT code (30 atoms): 586 s on 16 vCPUs (AMD EPYC).", "single points in four functionals, with PBE0's charges and bond orders, in the DFT code (30 atoms): 241 s on 16 vCPUs (AMD EPYC).", "PBE0-D3(BJ) relaxations and vibrations, in the DFT code (5 atoms): 2,210 s on 4 vCPUs (AMD EPYC).", "single points in four functionals, with PBE0's charges and bond orders, in the DFT code (5 atoms): 365 s on 4 vCPUs (AMD EPYC).", "PBE0-D3(BJ) relaxations and vibrations, in the DFT code (25 atoms): 180 s on 8 vCPUs (AMD EPYC).", "single points in four functionals, with PBE0's charges and bond orders, in the DFT code (25 atoms): 133 s on 8 vCPUs (AMD EPYC).", "PBE0 single points without and with spin–orbit coupling, in the DFT code (30 atoms): 32 s on 16 vCPUs (AMD EPYC).", "CCSD(T) in a triple-zeta basis, and MP2 in a quadruple-zeta one, in the DFT code, 2 runs (25 to 30 atoms): 71 to 132 s each on one H200.", "PBE0 single points without and with spin–orbit coupling, in the DFT code (5 atoms): 34 s on 4 vCPUs (AMD EPYC).", "CCSD(T) in a triple-zeta basis, and MP2 in a quadruple-zeta one, in the DFT code (5 atoms): 175 s on 8 vCPUs (AMD EPYC).", "PBE0 single points without and with spin–orbit coupling, in the DFT code (25 atoms): 63 s on 8 vCPUs (AMD EPYC).", "PBE0-D3(BJ) single points of the two unrelaxed fragments, in the DFT code (25 atoms): 21 s on 8 vCPUs (AMD EPYC)."]}